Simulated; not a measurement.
{"material": "Fm-3m ScSb(100) on P6₃/mmc Ti₂GaN(10-11)", "family": "joints between two conductors", "design": {"substrate": "Ti2GaN", "film": "ScSb", "fit": 1}, "method": "One abrupt interface between two stoichiometric slabs in vacuum, at 0 K, with the film strained to the substrate. Indices are on the axes of each space group's standard setting. Each crystal was relaxed beforehand in r²SCAN+rVV10 in VASP. The learned potential PET-MAD ranked its faces and endings, and with D3 chose the arrangement, and but for magnetic metals and some other magnets set the film's thinning and inner displacements and each slab's far face, which DFT holds as they are. r²SCAN+rVV10 in our DFT code (PAW, 480 eV, dipole correction) relaxed up to 6 Å on each side of the interface, and the same atoms of each slab alone, for up to three pairs of endings. The values are those of the pair with the highest work of separation less the cost of its two cuts, which is the potential's less what the bare slabs gain in DFT.", "check_against_measurements": {"summary": "The works were compared with published values for 30 pairs. The 6 pairs of solid elements, whose values rest on estimated surface energies, were 0.27 J/m² off (root mean square), but the 24 of a metal on a carbide, nitride or boride, mostly measured as liquid drops and then raised by 28% (the median by which the solid metals' calculated surface energies exceed their liquids' measured surface tensions), were 1.3 J/m² too high on average, and their differences hardly beat predicting none (1.15 against 1.26 J/m²). The work functions of 41 faces, nearly all of elements, were 0.31 eV off, and 0.11 eV too low on average. Works between other compounds, and the distance, are unchecked. About a fifth of the library was added after this comparison: most of its magnets, ordered alloys and semimetals, every crystal of over 24 atoms, and those with Pr, Nd or a noble gas.", "properties": {"work of separation": {"bar": "missed, with an error in a change of 1.18 J/m², against a bar of 0.45 and 1.44 for predicting no change", "least_change_taken_as_resolved": "1.45 J/m²"}, "contact potential": {"bar": "missed, with an error in a change of 0.41 eV, against a bar of 0.30 and 0.82 for predicting no change", "least_change_taken_as_resolved": "0.45 eV"}}}, "warnings": ["Nothing tests whether the two crystals would react, or whether this interface could be grown. Other faces, endings or oxygen contents can give very different values."], "substrate": {"formula": "Ti2GaN", "space_group": "P6_3/mmc", "lattice_lengths_A": [2.993, 2.993, 13.243], "face": "(10-11)", "cells_in_the_ending": 1, "outer_planes_before_relaxing": "Ga, Ti at 0.4 Å, TiN at 1.0 Å, Ti at 1.3 Å", "bare_work_function_eV": 3.98}, "film": {"formula": "ScSb", "space_group": "Fm-3m", "lattice_lengths_A": [5.872, 5.872, 5.872], "face": "(100)", "cells_in_the_ending": 1, "outer_planes_before_relaxing": "ScSb, ScSb at 2.9 Å", "note": "The lattice lengths are the unstrained crystal's, and the bare levels the strained film's.", "bare_work_function_eV": 4.31}, "fit": "7 cells of ScSb(100) on 3 of Ti₂GaN(10-11), with [01-3] along [1-210], in 121.2 Å² and 176 atoms; the film is strained by +4.0% and −3.5% in the plane and +0.1% along its normal", "values": {"work_of_separation_J_per_m2": 1.66, "shortest_distance_across_A": 2.62, "contact_potential_eV": 0.33}, "standard_errors": {}, "definitions": {"work_of_separation_J_per_m2": "The energy to part the interface into two relaxed slabs, with the film still strained.", "shortest_distance_across_A": "The shortest distance between an atom of the substrate and one of the film.", "contact_potential_eV": "The film's work function less the substrate's, on the bare faces that join."}, "search": ["the learned potential PET-MAD, with D3's dispersion, relaxed 32 placings of 2 pairs of endings, and has a work of separation of 1.92 J/m² for this one", "Ti₂GaN ends, before relaxing and in one cell of its face, in Ga, Ti at 0.4 Å, TiN at 1.0 Å, Ti at 1.3 Å", "ScSb ends, before relaxing and in one cell of its face, in ScSb, ScSb at 2.9 Å"], "other_endings": ["in the same DFT with Ti₂GaN ending in GaN, Ti at 0.6 Å, TiN at 1.2 Å, Ti at 1.5 Å, which ranks 0.45 J/m² behind: contact potential −0.12 eV and work of separation 1.21 J/m² (its joined cell's furthest atom, of N, moved 0.72 Å)"], "bonding": "shortest distance across 2.62 Å (Sb–Ga, the film's atom first); contacts within 1.17 times their covalent radii and 0.7 Å of both atoms' shortest: Sb–Ga 1.7 per nm² at 2.62–2.73 Å, Sc–Ga 3.3 per nm² at 2.71–3.35 Å, Sc–N 0.8 per nm² at 2.75 Å, Sb–Ti 11.6 per nm² at 2.76–3.26 Å, Sc–Ti 8.3 per nm² at 2.96–3.81 Å", "structure": {"cell_A": [[-8.979, 0.0, 0.0], [-1.497, -13.495, 0.0], [0.0, 0.0, 36.0]], "symbols": "N Ga Ti Ti N Ti Ti Ga N Ga Ti Ti N Ti Ti Ga N Ga Ti Ti N Ti Ti Ga N Ga Ti Ti N Ti Ti Ga N Ga Ti Ti N Ti Ti Ga N Ga Ti Ti N Ti Ti Ga N Ga Ti Ti N Ti Ti Ga N Ga Ti Ti N Ti Ti Ga N Ga Ti Ti N Ti Ti Ga N Ga Ti Ti N Ti Ti Ga N Ga Ti Ti N Ti Ti Ga N Ga Ti Ti N Ti Ti Ga N Ga Ti Ti N Ti Ti Ga N Ga Ti Ti N Ti Ti Ga N Ga Ti Ti N Ti Ti Ga Sc Sb Sc Sb Sc Sb Sc Sb Sc Sb Sc Sb Sc Sb Sc Sb Sc Sb Sc Sb Sc Sb Sc Sb Sc Sb Sc Sb Sc Sb Sc Sb Sc Sb Sc Sb Sc Sb Sc Sb Sc Sb Sc Sb Sc Sb Sc Sb Sc Sb Sc Sb Sc Sb Sc Sb", "substrate_atoms": 120, "positions_from_the_learned_potential_A": [[-7.48, -9.09, 6.54], [-5.98, -5.49, 6.73], [-7.48, -3.25, 7.12], [-5.98, -9.9, 7.32], [-5.98, -1.96, 7.52], [-7.48, -7.57, 7.72], [-7.48, -0.74, 8.23], [-7.48, -11.94, 8.59], [-5.99, -8.5, 8.83], [-7.48, -5.08, 9.13], [-5.98, -2.79, 9.52], [-7.48, -9.45, 9.94], [-7.48, -1.48, 10.13], [-5.99, -7.04, 10.31], [-5.98, -0.19, 10.76], [-5.98, -11.42, 11.11], [-7.48, -7.99, 11.39], [-5.98, -4.58, 11.58], [-7.48, -2.3, 12.03], [-5.99, -8.96, 12.46], [-5.99, -1.0, 12.66], [-7.48, -6.52, 12.86], [-5.98, -13.18, 13.26], [-7.49, -10.89, 13.7], [-6.0, -7.49, 13.94], [-7.46, -4.08, 14.18], [-5.99, -1.79, 14.54], [-7.48, -8.45, 15.07], [-7.48, -0.53, 15.22], [-6.01, -6.05, 15.44], [-7.49, -12.66, 15.76], [-5.82, -10.44, 16.04], [-7.49, -6.96, 16.57], [-5.94, -3.55, 16.61], [-7.43, -1.29, 17.18], [-5.97, -7.86, 17.72], [-5.95, -0.01, 17.64], [-7.54, -5.38, 17.94], [-5.95, -12.26, 18.18], [-7.44, -10.03, 17.94], [-4.49, -9.09, 6.54], [-2.99, -5.49, 6.73], [-4.48, -3.25, 7.12], [-2.99, -9.9, 7.32], [-2.99, -1.96, 7.52], [-4.49, -7.57, 7.72], [-4.49, -0.74, 8.23], [-4.48, -11.94, 8.59], [-2.99, -8.5, 8.83], [-4.48, -5.08, 9.13], [-2.99, -2.79, 9.52], [-4.49, -9.45, 9.94], [-4.49, -1.48, 10.13], [-2.99, -7.04, 10.31], [-2.99, -0.19, 10.76], [-2.99, -11.42, 11.11], [-4.49, -7.99, 11.39], [-2.99, -4.58, 11.58], [-4.49, -2.3, 12.03], [-2.99, -8.96, 12.46], [-2.99, -1.0, 12.66], [-4.49, -6.52, 12.86], [-2.98, -13.2, 13.28], [-4.47, -10.91, 13.65], [-3.0, -7.46, 13.91], [-4.5, -4.06, 14.21], [-2.98, -1.81, 14.55], [-4.49, -8.42, 14.98], [-4.49, -0.5, 15.15], [-3.01, -6.0, 15.41], [-4.45, -12.72, 15.73], [-2.99, -10.47, 16.09], [-4.53, -6.97, 16.48], [-3.0, -3.53, 16.76], [-4.47, -1.24, 17.02], [-3.02, -7.97, 17.35], [-4.5, -13.49, 17.62], [-4.53, -5.45, 17.88], [-2.99, -12.34, 18.35], [-4.36, -10.04, 18.46], [-1.49, -9.09, 6.54], [-8.97, -5.49, 6.73], [-1.49, -3.25, 7.12], [-8.98, -9.9, 7.32], [-8.98, -1.96, 7.52], [-1.5, -7.57, 7.72], [-1.49, -0.74, 8.23], [-1.49, -11.94, 8.59], [-8.98, -8.5, 8.83], [-1.49, -5.08, 9.13], [-8.98, -2.79, 9.52], [-1.5, -9.45, 9.94], [-1.49, -1.48, 10.13], [-8.98, -7.04, 10.31], [-8.98, -0.19, 10.76], [-8.98, -11.42, 11.11], [-1.5, -7.99, 11.39], [-8.98, -4.58, 11.58], [-1.5, -2.3, 12.03], [-8.98, -8.96, 12.46], [-8.98, -1.0, 12.66], [-1.5, -6.52, 12.86], [-8.98, -13.19, 13.28], [-1.5, -10.92, 13.7], [-8.97, -7.48, 13.94], [-1.48, -4.07, 14.21], [-8.97, -1.81, 14.58], [-1.51, -8.42, 14.97], [-1.47, -0.55, 15.21], [-8.98, -6.03, 15.44], [-1.49, -12.75, 15.85], [-9.12, -10.45, 16.04], [-1.5, -6.95, 16.47], [-9.13, -3.57, 16.76], [-1.49, -1.28, 17.2], [-9.02, -7.92, 17.55], [-8.89, -0.07, 17.87], [-1.6, -5.56, 17.99], [-8.91, -12.22, 18.32], [-1.58, -9.89, 18.35], [-8.94, -6.88, 29.15], [-6.27, -5.92, 29.46], [-6.26, -5.93, 26.43], [-8.94, -6.89, 26.33], [-8.93, -6.88, 23.36], [-6.27, -5.87, 23.46], [-6.13, -5.87, 20.61], [-8.9, -6.72, 20.11], [-1.67, -10.74, 29.15], [-7.98, -9.78, 29.46], [-7.97, -9.78, 26.43], [-1.67, -10.74, 26.33], [-1.68, -10.72, 23.5], [-8.0, -9.73, 23.46], [-8.06, -9.7, 20.58], [-1.64, -11.15, 20.65], [-5.3, -8.81, 29.15], [-2.63, -7.85, 29.46], [-2.63, -7.85, 26.43], [-5.3, -8.82, 26.33], [-5.3, -8.77, 23.47], [-2.6, -7.85, 23.34], [-2.64, -7.84, 20.34], [-5.39, -8.7, 20.6], [-1.88, -1.1, 29.15], [-8.19, -0.14, 29.46], [-8.19, -0.14, 26.43], [-1.88, -1.1, 26.33], [-1.86, -1.16, 23.39], [-8.2, -0.16, 23.4], [-8.34, -0.52, 20.43], [-2.05, -1.09, 20.37], [-7.02, -12.67, 29.15], [-4.34, -11.71, 29.46], [-4.34, -11.71, 26.43], [-7.01, -12.67, 26.33], [-7.05, -12.65, 23.49], [-4.35, -11.72, 23.62], [-4.51, -11.67, 20.9], [-7.18, -12.71, 20.61], [-3.59, -4.96, 29.15], [-0.92, -3.99, 29.46], [-0.92, -4.0, 26.43], [-3.59, -4.96, 26.33], [-3.55, -5.02, 23.38], [-0.89, -4.03, 23.41], [-0.8, -3.8, 20.55], [-3.41, -4.9, 20.34], [-7.23, -3.03, 29.15], [-4.56, -2.07, 29.46], [-4.55, -2.07, 26.43], [-7.23, -3.03, 26.33], [-7.24, -3.01, 23.39], [-4.56, -2.1, 23.51], [-4.59, -2.11, 20.73], [-7.09, -3.09, 19.83]], "relaxed_positions_A": [[-7.48, -9.09, 6.54], [-5.98, -5.49, 6.73], [-7.48, -3.25, 7.12], [-5.98, -9.9, 7.32], [-5.98, -1.96, 7.52], [-7.48, -7.57, 7.72], [-7.48, -0.74, 8.23], [-7.48, -11.94, 8.59], [-5.99, -8.5, 8.83], [-7.48, -5.08, 9.13], [-5.98, -2.79, 9.52], [-7.48, -9.45, 9.94], [-7.48, -1.48, 10.13], [-5.99, -7.04, 10.31], [-5.98, -0.19, 10.76], [-5.98, -11.42, 11.11], [-7.48, -7.99, 11.39], [-5.98, -4.58, 11.58], [-7.48, -2.3, 12.03], [-5.99, -8.96, 12.46], [-5.99, -1.0, 12.66], [-7.48, -6.52, 12.86], [-5.99, -13.18, 13.27], [-7.48, -10.9, 13.67], [-6.0, -7.48, 13.93], [-7.47, -4.08, 14.17], [-5.99, -1.79, 14.54], [-7.49, -8.46, 15.07], [-7.47, -0.54, 15.23], [-6.01, -6.05, 15.44], [-7.49, -12.66, 15.79], [-5.82, -10.42, 16.08], [-7.49, -6.96, 16.56], [-5.95, -3.57, 16.6], [-7.43, -1.32, 17.18], [-5.97, -7.89, 17.71], [-5.94, -0.04, 17.67], [-7.56, -5.39, 17.95], [-5.95, -12.25, 18.2], [-7.48, -10.04, 17.96], [-4.49, -9.09, 6.54], [-2.99, -5.49, 6.73], [-4.48, -3.25, 7.12], [-2.99, -9.9, 7.32], [-2.99, -1.96, 7.52], [-4.49, -7.57, 7.72], [-4.49, -0.74, 8.23], [-4.48, -11.94, 8.59], [-2.99, -8.5, 8.83], [-4.48, -5.08, 9.13], [-2.99, -2.79, 9.52], [-4.49, -9.45, 9.94], [-4.49, -1.48, 10.13], [-2.99, -7.04, 10.31], [-2.99, -0.19, 10.76], [-2.99, -11.42, 11.11], [-4.49, -7.99, 11.39], [-2.99, -4.58, 11.58], [-4.49, -2.3, 12.03], [-2.99, -8.96, 12.46], [-2.99, -1.0, 12.66], [-4.49, -6.52, 12.86], [-2.98, -13.19, 13.28], [-4.48, -10.91, 13.62], [-3.0, -7.46, 13.91], [-4.5, -4.08, 14.17], [-2.98, -1.82, 14.55], [-4.49, -8.42, 14.98], [-4.49, -0.49, 15.16], [-3.01, -6.0, 15.42], [-4.45, -12.71, 15.74], [-2.98, -10.47, 16.07], [-4.54, -6.97, 16.49], [-3.0, -3.56, 16.72], [-4.47, -1.26, 17.02], [-3.02, -7.95, 17.37], [-4.51, -13.51, 17.64], [-4.51, -5.47, 17.91], [-2.99, -12.35, 18.33], [-4.35, -10.04, 18.44], [-1.49, -9.09, 6.54], [-8.97, -5.49, 6.73], [-1.49, -3.25, 7.12], [-8.98, -9.9, 7.32], [-8.98, -1.96, 7.52], [-1.5, -7.57, 7.72], [-1.49, -0.74, 8.23], [-1.49, -11.94, 8.59], [-8.98, -8.5, 8.83], [-1.49, -5.08, 9.13], [-8.98, -2.79, 9.52], [-1.5, -9.45, 9.94], [-1.49, -1.48, 10.13], [-8.98, -7.04, 10.31], [-8.98, -0.19, 10.76], [-8.98, -11.42, 11.11], [-1.5, -7.99, 11.39], [-8.98, -4.58, 11.58], [-1.5, -2.3, 12.03], [-8.98, -8.96, 12.46], [-8.98, -1.0, 12.66], [-1.5, -6.52, 12.86], [-8.99, -13.19, 13.29], [-1.51, -10.93, 13.66], [-8.97, -7.48, 13.93], [-1.49, -4.09, 14.16], [-8.97, -1.82, 14.58], [-1.51, -8.42, 14.97], [-1.48, -0.55, 15.22], [-8.98, -6.03, 15.44], [-1.49, -12.76, 15.84], [-9.1, -10.46, 16.02], [-1.5, -6.95, 16.47], [-9.12, -3.59, 16.75], [-1.49, -1.29, 17.2], [-9.03, -7.92, 17.55], [-8.9, -0.11, 17.88], [-1.6, -5.58, 18.01], [-8.91, -12.26, 18.34], [-1.56, -9.93, 18.31], [-8.92, -6.9, 29.18], [-6.25, -5.94, 29.49], [-6.25, -5.95, 26.46], [-8.92, -6.91, 26.36], [-8.92, -6.89, 23.4], [-6.24, -5.92, 23.5], [-6.12, -5.9, 20.63], [-8.89, -6.73, 20.12], [-1.65, -10.76, 29.18], [-7.96, -9.8, 29.49], [-7.96, -9.8, 26.46], [-1.65, -10.76, 26.36], [-1.66, -10.76, 23.51], [-7.99, -9.76, 23.5], [-8.04, -9.75, 20.59], [-1.64, -11.15, 20.63], [-5.29, -8.83, 29.18], [-2.61, -7.87, 29.49], [-2.61, -7.87, 26.46], [-5.28, -8.84, 26.36], [-5.29, -8.8, 23.49], [-2.58, -7.88, 23.37], [-2.65, -7.85, 20.32], [-5.39, -8.74, 20.6], [-1.87, -1.12, 29.18], [-8.17, -0.16, 29.49], [-8.17, -0.16, 26.46], [-1.86, -1.12, 26.36], [-1.86, -1.16, 23.44], [-8.18, -0.21, 23.47], [-8.3, -0.55, 20.53], [-2.03, -1.12, 20.39], [-7.0, -12.69, 29.18], [-4.32, -11.73, 29.49], [-4.32, -11.73, 26.46], [-6.99, -12.69, 26.36], [-7.04, -12.68, 23.53], [-4.34, -11.73, 23.64], [-4.49, -11.71, 20.9], [-7.16, -12.76, 20.65], [-3.58, -4.98, 29.18], [-0.9, -4.01, 29.49], [-0.9, -4.02, 26.46], [-3.57, -4.98, 26.36], [-3.54, -5.01, 23.42], [-0.88, -4.03, 23.45], [-0.78, -3.83, 20.55], [-3.41, -4.91, 20.38], [-7.21, -3.05, 29.18], [-4.54, -2.09, 29.49], [-4.53, -2.09, 26.46], [-7.21, -3.05, 26.36], [-7.21, -3.07, 23.44], [-4.54, -2.11, 23.53], [-4.58, -2.14, 20.73], [-7.08, -3.13, 19.87]], "largest_force_eV_per_A": 0.023}, "run_times": ["structure search with the learned potential PET-MAD and D3 (176 atoms): 285 s on 16 vCPUs (AMD EPYC).", "r²SCAN+rVV10 relaxation of a slab in our DFT code, 5 runs (56 to 176 atoms): 21 to 1,743 s each on 16 vCPUs (AMD EPYC, Intel Xeon).", "r²SCAN+rVV10 single point of a slab in our DFT code, 2 runs (176 atoms): 256 to 385 s each on 60 vCPUs (AMD EPYC).", "r²SCAN+rVV10 single point of a slab in our DFT code, 3 runs (56 to 120 atoms): 81 to 367 s each on 16 vCPUs (AMD EPYC, Intel Xeon)."]}